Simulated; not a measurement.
{"formula": "Ba3Zr2TiO9", "space_group": "P-3m1", "property": "lattice thermal conductivity", "of": {"temperature_K": 600}, "method": {"name": "the phonons' Boltzmann equation with three-phonon, four-phonon and isotope scattering, and wave-like tunnelling between branches, on forces from r²SCAN", "program": "The DFT code, phono3py 4.13 and FourPhonon 1.3, with our own scripts for the force constants", "known_error": "In our test of r²SCAN near 300 K on 7 crystals with such strongly damped phonons, it was typically a factor of 1.4 from the measured value, and mostly too low."}, "notes": ["Zr and Ti are ordered here on sites with like surroundings, over which a real sample may mix them at random. The conductivity is the ordered model's. Scattering by disorder is left out, so the disordered alloy's may be several times lower, above all where it mixes unlike masses.", "The conductivity is a mean over directions, for the perfect lattice as it is at 0 K, whether or not that survives to this temperature.", "The force constants were fitted to the forces in 84 randomly displaced supercells, with Born charges found by perturbation theory with r²SCAN.", "The strongest bonds set the cubic forces' share, which says little of a loosely held atom.", "The carriers' medians are weighted by the heat that each mode carries, and that of the free path needn't be the product of the other two. These medians follow whichever modes still carry the heat, so more scattering can raise them.", "Branches are counted from the lowest at each wavevector.", "The phonons' mesh has 567 wavevectors, and a listed mode's share of the heat is that of all its equivalent wavevectors together. The modes nearest Γ also stand for the longer waves that the mesh misses, so their shares, and those of the lowest frequencies, depend on the mesh. The four-phonon rates are sampled at random, so the lifetime and share of a mode that is scattered mostly that way can be far off.", "Tunnelling between branches is in the conductivity, and is left out of the shares of the heat and of the medians.", "An element's sites are numbered in the order in which the structure lists them.", "Wavevectors q are in the reciprocal axes of the conventional cell.", "The remaining notes are on the crystal's structure and ground state.", "In a wide-gap oxide of Ti, V, Nb, Ta, Mo or W, the gap in r²SCAN is typically 0 to 15% below the measured edge of absorption, by our tests."], "caution": "Some of these results are doubtful; see the notes after them.", "values": {"conductivity_W_per_m_K": 3.0, "conductivity_by_axis_W_per_m_K": {"a": 3.0, "b": 3.0, "c": 3.0}, "isotopically_pure_conductivity_W_per_m_K": 3.0, "conductivity_in_100_nm_grains_W_per_m_K": 2.7, "frequency_below_which_heat_is_carried_in_100_nm_grains_cm-1": {"50%": 144, "90%": 284}, "percent_of_heat_by_the_lowest_three_branches_in_100_nm_grains": 39, "lattice_thermal_diffusivity_mm2_per_s": 1.1, "isochoric_heat_capacity_MJ_per_m3_K": 2.79, "heat_carriers": {"median_free_path_nm": 2.1, "median_speed_km_per_s": 3.2, "median_lifetime_ps": 1.3, "percent_of_heat_capacity_that_carries_half_the_heat": 3.7}, "frequency_below_which_heat_is_carried_cm-1": {"50%": 101, "90%": 275}, "percent_of_heat_by_frequency_cm-1": {"0 to 50": 28, "50 to 100": 21, "100 to 150": 9, "150 to 200": 16, "200 to 250": 10, "250 to 300": 8, "300 to 350": 3, "over 350": 3}, "percent_of_heat_by_branch": {"1": 14, "2": 16, "3": 18, "4": 1, "5": 1, "6": 1, "7 to 45": 50}, "modes_that_carry_the_most_heat": [{"branch": 3, "at": "q = (1/9, 0, 0)", "equivalent_wavevectors": 6, "frequency_cm-1": 50, "speed_km_per_s": 6.4, "lifetime_ps": 8.8, "percent_of_heat": 7.0}, {"branch": 3, "at": "q = (0, 0, 1/7)", "equivalent_wavevectors": 2, "frequency_cm-1": 45, "speed_km_per_s": 6.5, "lifetime_ps": 15, "percent_of_heat": 4.0}, {"branch": 1, "at": "q = (1/9, 0, 0)", "equivalent_wavevectors": 6, "frequency_cm-1": 29, "speed_km_per_s": 3.7, "lifetime_ps": 12, "percent_of_heat": 3.2}, {"branch": 2, "at": "q = (0, 1/9, 1/7)", "equivalent_wavevectors": 6, "frequency_cm-1": 38, "speed_km_per_s": 3.4, "lifetime_ps": 16, "percent_of_heat": 3.0}, {"branch": 3, "at": "q = (1/9, 0, 1/7)", "equivalent_wavevectors": 6, "frequency_cm-1": 66, "speed_km_per_s": 5.8, "lifetime_ps": 5.4, "percent_of_heat": 2.9}, {"branch": 2, "at": "q = (1/9, 0, 0)", "equivalent_wavevectors": 6, "frequency_cm-1": 29, "speed_km_per_s": 3.6, "lifetime_ps": 9.7, "percent_of_heat": 2.4}, {"branch": 1, "at": "q = (0, 1/9, 1/7)", "equivalent_wavevectors": 6, "frequency_cm-1": 38, "speed_km_per_s": 3.4, "lifetime_ps": 12, "percent_of_heat": 2.4}, {"branch": 1, "at": "q = (1/9, 0, 1/7)", "equivalent_wavevectors": 6, "frequency_cm-1": 38, "speed_km_per_s": 3.4, "lifetime_ps": 10, "percent_of_heat": 2.0}], "heat_capacity_weighted_anharmonic_linewidth_percent_of_frequency": 7.0, "cubic_forces_at_classical_thermal_displacements_percent_of_harmonic": 19, "four_phonon_percent_of_heat_carrying_phonons_scattering": 19, "tunnelling_percent_of_conductivity": 34}, "structure": {"cell": {"a": 5.841, "c": 7.16}, "sites": [["Ba", "1a", 0, 0, 0], ["Ba", "2d", "1/3", "2/3", 0.3361], ["Zr", "2d", "1/3", "2/3", 0.8273], ["Ti", "1b", 0, 0, 0.5], ["O", "3e", 0.5, 0, 0], ["O", "6i", 0.1612, 0.8388, 0.6597]], "relaxed_in": "r²SCAN", "starting_structure": "a calculated one from the Alexandria database"}, "ground_state": {"method": "r²SCAN", "program": "dft", "energy_above_hull_meV_per_atom": 3, "magnetic_order": "none"}, "notes_on_the_results": {"notes": ["The conductivity would be 17% higher without four-phonon scattering, and unchanged in the relaxation-time approximation.", "Our own correction for the longest sound waves, which phono3py's mesh samples poorly, gives 8% of the conductivity.", "The grains' walls are taken to scatter every phonon. The conductivity in grains includes 1.0 W/(m K) of tunnelling, which was calculated again with the walls' scattering added to the modes' widths.", "Tunnelling isn't calculated again for the mean values without four-phonon scattering and with one isotope of each element, but is held at 1.0 W/(m K).", "By the fitted force constants, the lowest optical mode at Γ is 88 cm⁻¹, moving the atoms mostly along c, with 91% of its kinetic energy on Ba (75% on Ba1 and 17% on Ba2); and the lowest mode of the waves that double the cell, at A, is 72 cm⁻¹, moving the atoms mostly perpendicular to c, with 76% of its kinetic energy on Ba (45% on Ba1 and 31% on Ba2) and 19% on Zr. A mode can be low because its atoms are heavy, so these shares needn't show which atom is held most loosely.", "At 600 K its phonons are strongly damped. Heat then also shifts their frequencies, which is left out, and can change the value by a third or more.", "A separate calculation of its harmonic spectrum, by frozen waves, found no imaginary mode at its own wavevectors."]}, "run_times": {"this_property": ["Drawing of randomly displaced supercells: 2 s on 4 vCPUs (AMD EPYC).", "r²SCAN single point, 66 runs: from 8 s (45 atoms, 12 k-points) to 40 s (75 atoms, 6 k-points) on 16 vCPUs (AMD EPYC), summing to 13 min.", "r²SCAN single point, 22 runs: from 11 s (45 atoms, 6 k-points) to 22 s (45 atoms, 2×2×2 k-mesh) on 4 vCPUs (AMD EPYC), summing to 6.4 min.", "r²SCAN DFPT permittivity and Born charges with their ground state (15 atoms, 4×4×4 k-mesh, further k-points of its own for the field's response): 18 s on 16 vCPUs (AMD EPYC).", "phono3py and FourPhonon, phonon Boltzmann transport with three-phonon scattering and randomly sampled four-phonon processes, after a fit of force constants to given forces (15 atoms, 567 three-phonon q-points): 5.1 min on 16 vCPUs (AMD EPYC).", "Together these used 5.4 vCPU-hours."]}}